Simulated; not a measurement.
{"formula": "GeAs2O7", "space_group": "P-1", "property": "spin–orbit splittings at the band edges", "method": {"name": "r²SCAN with spin–orbit coupling", "program": "dft", "known_error": "In our tests on 11 semiconductors with no atom heavier than tellurium, r²SCAN's split-off energies were typically 5% under the measured ones (in Carrier and Wei, arXiv:cond-mat/0403409), while its gaps are usually too narrow, and its spin splittings have had only one test against measurement (Sakano et al., arXiv:1205.3005)."}, "notes": ["The bands, and so the gap, were made self-consistent with spin–orbit coupling, with no atom moved.", "The crystal has an inversion, which with time reversal keeps every level twofold, so no band's spins are split.", "Coordinates of k are in the reciprocal axes of the conventional cell.", "The remaining notes are on the crystal's structure and ground state.", "The gap in r²SCAN is typically 20 to 30% too narrow, by our tests."], "structure": {"cell": {"a": 4.831, "b": 7.012, "c": 7.926, "alpha": 90.84, "beta": 92.68, "gamma": 104.26}, "sites": [["Ge", "1a", 0, 0, 0], ["Ge", "1h", 0.5, 0.5, 0.5], ["As", "2i", 0.0267, 0.6346, 0.2589], ["As", "2i", 0.3987, 0.7642, 0.8084], ["O", "2i", 0.1426, 0.8384, 0.1498], ["O", "2i", 0.1501, 0.3387, 0.5699], ["O", "2i", 0.1949, 0.5398, 0.8786], ["O", "2i", 0.2091, 0.9326, 0.822], ["O", "2i", 0.311, 0.2088, 0.0619], ["O", "2i", 0.3205, 0.5535, 0.2997], ["O", "2i", 0.4425, 0.7309, 0.6022]], "relaxed_in": "r²SCAN", "starting_structure": "a guess, made by putting other elements into another crystal's structure, and relaxing or resizing it with learned potentials"}, "values": {"r²SCAN_gap_without_the_coupling_eV": 3.49, "r²SCAN_gap_with_the_coupling_eV": 3.49, "valence_top_at": "zone-boundary point k = (0, 0.5, −0.5)", "conduction_bottom_at": "Γ", "valence_spin_splitting_meV": 0, "valence_spin_splitting_coefficient_α_eV_Å": 0, "conduction_spin_splitting_meV": 0, "conduction_spin_splitting_coefficient_α_eV_Å": 0}, "ground_state": {"method": "r²SCAN", "program": "dft", "energy_above_hull_meV_per_atom": 0, "magnetic_order": "none"}, "notes_on_the_results": {"notes": ["Without the coupling, neither edge is a threefold level that lies clear of the other bands, so no split-off energy is given."]}, "run_times": {"this_property": ["r²SCAN+SOC single point with band energies (20 atoms, 40 k-points, with a search for the band edges over many further k-points): 26 s on 16 vCPUs (AMD EPYC)."]}}